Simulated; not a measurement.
{"formula": "Ta3SnC2", "space_group": "P6_3/mmc", "property": "Mössbauer parameters", "of": {"nucleus": "119Sn"}, "method": {"name": "r²SCAN", "program": "dft", "known_error": "In our tests its isomer shifts missed 27 measured ones by 0.12 mm/s on average, and its splittings were typically a quarter off, and too large for tin(II)."}, "notes": ["The parameters are for atoms at rest. Velocities are for the γ ray of 23.87 keV. The splitting has the sign of eQVzz, for the excited level's tabulated quadrupole moment Q of −132 mb (Stone, IAEA, INDC(NDS)-0833, 2021).", "The isomer shift is against CaSnO₃ or SnO₂, from the density at the nucleus by a straight line that is fitted to the measured shifts of 27 sites. How well it ranks similar crystals hasn't been tested.", "Spin–orbit coupling is left out, which can move the gradients at and beside Ta and Sn. In our tests it moved some heavy elements' by next to nothing, and Bi's in Bi₂Se₃ by over half.", "The remaining notes are on the crystal's structure and ground state.", "r²SCAN puts grey tin, the reference for Sn, about 0.1 eV per atom too far below white tin, the metal (against the real difference in Mehl et al., arXiv:2010.07168). So a metal's formation energy can be about 0.1 eV too high for each Sn atom, as our fit to measured intermetallics also finds, with a wide scatter. That changes its energy above the hull only where elemental Sn is a competing phase."], "structure": {"cell": {"a": 3.163, "c": 19.418}, "sites": [["Ta", "2a", 0, 0, 0], ["Ta", "4f", "1/3", "2/3", 0.1285], ["Sn", "2b", 0, 0, 0.25], ["C", "4f", "1/3", "2/3", 0.567]], "relaxed_in": "r²SCAN", "starting_structure": "a calculated one from the Open Quantum Materials Database"}, "values": {"sites": {"Sn": {"isomer_shift_mm_per_s": 1.93, "quadrupole_splitting_mm_per_s": 1.92, "Vzz_1e21_V_per_m2": -23.2, "asymmetry": 0, "Vzz_axis": "along c"}}}, "ground_state": {"method": "r²SCAN", "program": "dft", "energy_above_hull_meV_per_atom": 120, "magnetic_order": "none"}, "notes_on_the_results": {"notes": ["By Löwdin's projections, Sn's valence shell holds 1.38 s and 2.79 p electrons, of which the p orbital along the axis of Vzz holds 1.15 electrons, and the two across it 0.82 each on average. These counts move charge from anions to cations, so they compare only between sites with like neighbours, and to about 0.03 electron. In our tests such counts followed large changes of a gradient, but not always those of about 10%. In a few test crystals an s electron was worth about +3.6 mm/s of shift, and a p electron −0.4."]}, "run_times": {"this_property": ["r²SCAN single point with electric field gradients (12 atoms, 1,600 k-points): 10 s on 16 vCPUs (Intel Xeon).", "r²SCAN single point with electric field gradients (12 atoms, 768 k-points): 14 s on 4 vCPUs (Intel Xeon).", "r²SCAN single point (12 atoms, 768 k-points): 20 s on 4 vCPUs (Intel Xeon).", "Together these used 4.9 vCPU-minutes."]}}